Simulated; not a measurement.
{"formula": "Ba2CaMg9", "space_group": "R-3m", "property": "optical response and colour of a metal", "method": {"name": "r²SCAN", "program": "dft", "known_error": "In our tests on 21 metals, its reflectance near 633 nm missed the measured one by 4 percentage points in the median, but by 19 to 28 in copper, TiN and AuAl₂, and in an earlier test by 38 in VN."}, "notes": ["The spectrum is that of independent particles, without local fields or spin–orbit coupling. The free electrons' damping isn't calculated, but taken as 0.1 eV. The transitions between bands are smeared by 0.1 eV, and their lifetimes, which would smooth peaks and dips, are left out.", "A reflectance is a flat surface's at normal incidence, and the colour is that of its mirror reflection in daylight. They and ε are means over polarisations. The film is free-standing and has that mean ε, and the sunlight is AM1.5G. The sphere is far smaller than the wavelength, and a value for a range is a mean over photon energy. The dip is the lowest clear local minimum from 390 to 750 nm, and its place is only rough.", "The lowest plasmon is taken as the first energy at which ε₁ rises through zero with an ε₂ under 2, or under 5 if that zero is sharp. The strongest peak of energy loss can lie far higher. Over 8 eV ε₁ often grazes zero, so the plasmon can be many eV wide, and another zero could have counted. Its energy hasn't been tested against measurement."], "values": {"unscreened_plasma_energy_of_free_electrons_eV": 3.62, "least_unscreened_plasma_energy_over_polarisations_eV": 3.4, "polarisation_of_plasmon_and_onset": "none, as they are those of the mean ε", "lowest_plasmon_eV": 9.31, "interband_onset_eV": null, "reflectance_percent": {"450 nm": 66, "550 nm": 66, "633 nm": 67, "650 nm": 67}, "permittivity_at_633_nm": {"ε1": -10, "ε2": 13}, "dip_in_reflectance": {"wavelength_nm": 470, "reflectance_percent": 65}, "interband_ε2": {"0.5 eV": 121, "0.75 eV": 61, "1 eV": 34, "1.25 eV": 19, "1.5 eV": 14, "2 eV": 12, "3 eV": 6.4, "5 eV": 1.5}, "plasmonic_quality_−ε1/ε2_at_633_nm": 0.82, "colour_CIELAB": {"L*": 85, "a*": 1, "b*": 0, "C*": 1}, "sunlight_absorbed_by_an_opaque_piece_percent": 27, "daylight_through_a_10_nm_film_percent": 33, "width_of_hyperbolic_range_eV": 0.0, "absorption_of_a_small_sphere_in_water_um2_per_um3": {"400 to 700 nm": 22, "700 to 1350 nm": 4.5}, "mean_interband_ε2_from_800_to_2500_nm": 43}, "structure": {"cell": {"a": 6.379, "c": 30.985}, "sites": [["Ba", "6c", 0, 0, 0.1429], ["Ca", "3a", 0, 0, 0], ["Mg", "3b", 0, 0, 0.5], ["Mg", "6c", 0, 0, 0.3337], ["Mg", "18h", 0.1668, 0.8332, 0.2538]], "relaxed_in": "r²SCAN", "starting_structure": "a calculated one from the Alexandria database"}, "ground_state": {"method": "r²SCAN", "program": "dft", "energy_above_hull_meV_per_atom": 57, "magnetic_order": "none"}, "notes_on_the_results": {"notes": ["The free electrons' plasma energy is 3.62 eV (3.7 across c and 3.4 along c). With the transitions between bands, the lowest plasmon lies at 9.31 eV, where the mean ε₁ rises through zero and ε₂, with the free electrons' part, is 0.16.", "The mean ε₂ of the transitions between bands is already over 1 at 0.3 eV, the lowest energy that is looked at, so no onset is given. A clear window, in which it stays under 1 just above the plasmon, is looked for only where the plasmon lies under 5 eV.", "The absorption of a small sphere of it in water has no strong, clear peak between 0.5 and 5 eV, but rises to 322 μm² per μm³ by 5 eV. The sphere's plasmon needs ε₁ near −3.5 and a small ε₂."]}, "run_times": {"this_property": ["r²SCAN single point with independent-particle optics (12 atoms, 196 k-points, 177 bands, k·p interpolation between the k-points): 1.9 min on 4 vCPUs (AMD EPYC)."]}}